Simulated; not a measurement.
{"formula": "RhCuAl2", "space_group": "Cmme", "property": "Bader charges", "method": {"name": "r²SCAN, with Bader's analysis of the density", "program": "our DFT code", "known_error": "In our tests on over 100 crystals, our DFT code's and VASP's mean charges of an element differed by 0.01 e in the median, and by about 0.3 e at most, in perchlorates, where our DFT code's match a calculation with all the electrons."}, "notes": ["A Bader charge is not an oxidation state: in a salt it's usually smaller, and in an alloy it also counts how the atoms share the space.", "Our own script averages the atoms' charges, and gives any maximum of the density on a bond between two like atoms of a non-metal or metalloid to those atoms.", "Electrons between the atoms, as in an electride, count as an atom's unless the density has a maximum there."], "values": {"mean_charges_e": {"Rh": -2.88, "Cu": -0.82, "Al": 1.85}, "mean_basin_volumes_Å3": {"Rh": 25.2, "Cu": 15.2, "Al": 6.2}}, "structure": {"cell": {"a": 5.076, "b": 8.07, "c": 5.146}, "sites": [["Rh", "4g", 0, 0.25, 0.3218], ["Cu", "4a", 0.25, 0, 0], ["Al", "4b", 0.25, 0, 0.5], ["Al", "4g", 0, 0.25, 0.8261]], "relaxed_in": "r²SCAN", "starting_structure": "a calculated one, made by putting other elements into a structure from the Materials Project or the Crystallography Open Database and relaxing it with the learned potential PET-OMat"}, "ground_state": {"method": "r²SCAN", "program": "our DFT code", "energy_above_hull_meV_per_atom": 0, "magnetic_order": "none"}, "run_times": {"this_property": ["Our DFT code, r²SCAN single point with Bader charges (8 atoms, 896 k-points): 33 s on 4 vCPUs (AMD EPYC)."]}}